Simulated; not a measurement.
{"formula": "Nb8Ni2PdSb4", "space_group": "I-42m", "property": "band gap", "method": {"name": "HSE06, without phonons or spin–orbit coupling", "program": "dft", "known_error": "In our tests HSE06 closed several narrow gaps, of up to 0.3 eV, and an optical one of 0.75 eV. A zero can also be false where the real crystal has a lower symmetry."}, "values": {"band_gap_eV": 0.0, "band_gap_with_spin_orbit_eV": null}, "structure": {"cell": {"a": 10.529, "c": 4.898}, "sites": [["Nb", "16j", 0.0797, 0.2939, 0.2412], ["Ni", "4c", 0, 0.5, 0], ["Pd", "2a", 0, 0, 0], ["Sb", "8i", 0.1511, 0.1511, 0.7229]], "relaxed_in": "r²SCAN", "starting_structure": "a calculated one, made by putting other elements into a structure from the Materials Project or the Crystallography Open Database and relaxing it with the learned potential PET-OMat"}, "ground_state": {"method": "r²SCAN", "program": "dft", "energy_above_hull_meV_per_atom": 33, "band_gap_eV": 0.0, "band_gap_with_spin_orbit_eV": 0.0, "magnetic_order": "none"}, "notes_on_the_results": {"notes": ["HSE06 with spin–orbit coupling wasn't run, since so plain a metal would have no gap with it either."]}, "run_times": {"this_property": ["HSE06 single point with band energies (15 atoms, 81 k-points, bands at 11 k-points): 51 s on 16 vCPUs (AMD EPYC 9R45)."]}}